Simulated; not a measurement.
{"formula": "RuSbTe", "space_group": "P2_1", "property": "band gap under pressure", "method": {"name": "r²SCAN, from cells of slightly less and more volume with the shape and atoms relaxed, at 0 K", "program": "dft", "known_error": "In our tests of r²SCAN on nine mostly stiff crystals without moments, the gap's dE/d ln V was on average 1.0 eV from the measured one and its dE/dP 7 meV per GPa, though a soft crystal's error per GPa can be many times that."}, "notes": ["The slopes leave out spin–orbit coupling, which can change them."], "caution": "Some of these results are doubtful; see the notes after them.", "values": {"gap_slope_with_pressure_meV_per_GPa": 11.9, "gap_slope_with_log_volume_eV": -1.38, "least_direct_gap_slope_with_log_volume_eV": -0.84, "hydrostatic_bulk_modulus_GPa": 116}, "structure": {"cell": {"a": 6.656, "b": 6.569, "c": 6.74, "beta": 114.35}, "sites": [["Ru", "2a", 0.223, 0, 0.4596], ["Ru", "2a", 0.2279, 0.5, 0.9573], ["Sb", "2a", 0.1496, 0.8532, 0.0784], ["Sb", "2a", 0.3554, 0.3592, 0.3706], ["Te", "2a", 0.1552, 0.6339, 0.5729], ["Te", "2a", 0.352, 0.1285, 0.8739]], "relaxed_in": "r²SCAN", "starting_structure": "a calculated one from the Alexandria database"}, "ground_state": {"method": "r²SCAN", "program": "dft", "energy_above_hull_meV_per_atom": 11, "band_gap_eV": 0.94, "band_gap_with_spin_orbit_eV": 0.9, "magnetic_order": "none"}, "notes_on_the_results": {"notes": ["With 2% less and more volume (steps of 0.02 in ln V), and the shape and atoms relaxed, the pressure changes by +2.43 and −2.20 GPa, which is a bulk modulus of 116 GPa. Each 1% of volume changes a by 0.34%, b by 0.29% and c by 0.31%, and the angles too.", "The r²SCAN gap changes by +28 meV when squeezed and by −27 meV when stretched, so dE/d ln V is −1.38 eV and dE/dP is 11.9 meV per GPa.", "The least direct gap changes by +18 meV when squeezed and by −16 meV when stretched, so its dE/d ln V is −0.84 eV and its dE/dP is 7.3 meV per GPa.", "A slope of under 1 eV in the volume is within the method's error, so even its sign is unsure.", "The remaining notes are on the crystal's structure and ground state.", "The crystal lies 11 meV per atom above another structure of this formula, one from our own calculations in space group P2_1/c.", "Without spin–orbit coupling, a narrow gap in r²SCAN of a compound of Sb, Te, Hg or Tl can be too wide as well as too narrow."]}, "run_times": {"this_property": ["r²SCAN relaxation in a fixed cell, 7 runs (12 atoms, 150 k-points): from 17 s (1 step) to 34 s (5 steps) on 16 vCPUs (AMD EPYC), summing to 3.1 min.", "r²SCAN single point with band energies (12 atoms, 32 k-points, bands at 60 k-points): 31 s on 4 vCPUs (AMD EPYC).", "r²SCAN single point with band energies, 2 runs (12 atoms, 96 k-points, bands at 60 k-points): 12 to 16 s each on 16 vCPUs (AMD EPYC).", "Together these used 59 vCPU-minutes."]}}